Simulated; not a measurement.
{"title": "A matched pair for the selective deposition of Mn: Mn(EtCp)₂, with BuSH as the inhibitor, on Cu(111) and on SiO₂", "precursor": "Mn(EtCp)₂ [bis(ethylcyclopentadienyl)manganese]", "inhibitor": "BuSH [butanethiol]", "co-reactant": "H₂ [hydrogen]", "series": ["Selective deposition: each precursor, after BuSH [butanethiol], on two surfaces. The first is bare Cu(111), and the second is amorphous SiO₂ with 4.1 OH per nm²"], "method": "Plane-wave PAW DFT, on periodic slabs. Learned potentials quenched any glass and proposed the poses and paths, and r²SCAN+rVV10 refined the lowest, so it gives the structures, bond lengths and charges. The other functionals' energies are single points on those structures, with hybrids only where the slab has a gap. A lower pose or path may exist, and only a few sorts of first reaction were searched. On a layer those were up to three sorts at what is left of the surface, and one attack on the inhibitor.", "known_errors": "Such calculations failed our test of whether they predict a measured selectivity. A kinetic rule, which we fixed beforehand, turned their energies into a call of growth on one surface, on the other, or with no selectivity. It was right for 22 of 50 published cases (44%), where always saying “no selectivity” is right for 25. Of the 25 selective cases it got 6 and had 3 backwards, and it called 9 of the other 25 selective. Where all the functionals agreed it was right for 19 of 38. On 24 further cases it got 11, as does that same guess. This tests the slabs, the energies and that rule together, and says nothing of any one energy's accuracy. The simpler comparisons of rates that are given here weren't tested themselves, and neither they nor the methods' agreement should be read as a forecast of whether or where a film grows. Each surface is one small, ideal patch, which is taken to stay as it is. A rate is that of the most reactive site that was found, however scarce, so a face with few such sites can seem as reactive as one with many. Steps, grain boundaries, dirt, later reactions, the precursor's decomposition in the gas and the growth of nuclei are left out, so a ratio of first steps' rates isn't a film's selectivity. This method's transition states missed our check against measurements: r²SCAN+rVV10 put 18 of 19, mostly of small molecules on silicon and metals, lower against the gas than experiments do, and was off by 0.38 eV on average (76% of their mean size, or 3.7 decades in a rate at 250 °C), and rev-vdW-DF2 by 0.30 eV (59%). A second check judged r²SCAN+rVV10's mean errors by pass marks that we fixed beforehand. Its measurements are mostly of small molecules, and its desorptions mostly of weakly bound ones, near 200 K. The 55 free-energy barriers to desorption from metals were 22% off, mostly too high, which passes, but is no better than guessing one value for all (rev-vdW-DF2 was 30% off, mostly too low, and misses). Without Au and Ag r²SCAN+rVV10's error is 32%, which would miss. The 31 on bare oxides and graphite were 18% off, which passes (rev-vdW-DF2 was 29% off, and misses). The 20 prefactors of desorption were 1.5 decades off, mostly too high, which only just passes, but is no better than guessing one value for all. The 16 free-energy barriers to a first reaction on metals were 26% off, mostly too low, which misses (rev-vdW-DF2 was 26% off, mostly too low, and misses). The 14 free-energy barriers to a layer's decomposition on metals were 51% off, mostly too high, which misses, and is no better than guessing one value for all (rev-vdW-DF2 was 50% off, and misses). The worst was four times too high, in a perfect layer that left its fragments no free site, and 3 more layers gave no value. The 10 chances that a precursor reacts at a collision were 4.2 decades off, too high in 8, which misses, and is no better than guessing one value for all (rev-vdW-DF2 was 4.0 decades off, too high in 8, and misses). About half of those references are our estimates from the dose that saturates a face, whereas the calculation is for its best site. The 12 chances that H₂ or CH₄ reacts at a collision with a metal were 1.6 decades off, too high in 12, which passes (rev-vdW-DF2 was 1.0 decades off, too high in 10, and passes). The 43 full layers' densities were 27% off, which misses. On metals the outcome was right for 42 of 43 molecules that react on heating, and 18 of 27 that leave whole, which misses. Another 5 of its slowest cases hadn't ended. No rate was checked for a precursor of Mo, Ru or Hf, on a native oxide, or for any precursor on a layer. The SiO₂ slab isn't in its lowest form. The values here count from the slab as it was prepared, unless they say otherwise.", "definitions": "Energies are electronic ones, in eV, with no zero-point term. A binding energy, a top and a reaction energy count from the surface and the molecule apart, and are negative where they lie lower. A reaction's top is its highest saddle, or what stands in for one, and its products may lie higher still. Its barrier is that top above the whole molecule's bound state, as it's given. No barrier was searched between that state and the gas or a path's start, so the desorption barrier is taken as the binding's size. A reaction's values are those of the site where its path was followed, and its product may lie lower at another. A table of the fastest reaction's rates takes each method's own fastest at each temperature. But on a layer each reaction's way in from the gas was followed too, and gives the top where it's the harder step. A layer's loss counts from the intact layer, with any co-reactant apart. It's that of one of the better-held molecules, so a weaker one may go sooner, and the last ones later. A method that has no value for it is given r²SCAN+rVV10's in the fates. Those and the uptakes are a freshly dosed layer's, before any co-reactant. A star marks what is bound to the surface, and ·H a molecule or ligand that has taken up a hydrogen.", "rates": {"about": "Rates are by transition-state theory, from each named method's energies on r²SCAN+rVV10's structures, with a value for each temperature. The spread is the range of the methods' logarithms. rev-vdW-DF2 and optB88-vdW are close kin, so their agreement shows little. Gases are ideal, with their translation, rigid rotation, symmetry number and spin. Calculated vibrations are r²SCAN+rVV10's harmonic ones, of the whole molecule and of the surface's light atoms that it engages. A small imaginary one counts as real, and any under 50 cm⁻¹ is raised to that. Estimated vibrations come from a rule of ours, which turns a gas's rigid motions into soft vibrations and is fitted to calculated ones, so their prefactors are only typical ones. On 919 calculated states, most of them outside that fit, it misses the free energy's thermal part by 12% on average (about 13-fold in a rate at 280 °C), and by far more with bulky ligands, so it's shifted to match a like calculated state where there is one. For a bulky precursor that is bonded or reacting on an insulator's layer, that shift instead comes from fits of ours to how tightly its structure is held, made on about 4,000 calculated states. With each face left out in turn, they miss those states' thermal part by 5% on average (about threefold in a rate at 250 °C). They're less sure in the most crowded states, and at a top that is no saddle. On a conductor's layer the same fits are used, and are less sure, since they were made on insulators. They're corrected there by half of their mean miss on the clean face, for that precursor or else for others. Every site is taken to cover 0.2 nm², to match the calculated one, to ignore its neighbours and to trap each molecule that strikes it while it's empty. Desorption follows from that by detailed balance. “At once” marks a constant over kT/h, about 10¹³ s⁻¹, where this theory fails and no spread is given. A reaction's rate is how fast an unreacted site is converted for good, if that were its only reaction. A product can fall back until its by-product leaves, or until a further step uses it up, which is assumed to take a second. Only the time that a site spends unreacted is counted, so a rate can exceed that step's. A layer's group that leaves as a molecule counts as lost only once it's in the gas. An H atom that splits off an arriving molecule on a metal is assumed not to return. The rate includes the wait for a molecule, so it can't exceed the collisions, and methods that all reach that limit may still differ on the barrier. Tunnelling, other conformers and a weakly bound molecule's free gliding are left out, so the spread isn't the whole error. These are single steps on an ideal face, and not rates of growth.", "celsius": [150, 250, 350], "pressures_Pa": {"precursor": 10, "inhibitor": 100, "co-reactant": 100}}, "surfaces": {"Cu(111)": {"is": "bare Cu(111)", "work_function_eV": {"r²SCAN+rVV10": 4.93}}, "SiO₂": {"is": "amorphous SiO₂ with 4.1 OH per nm²", "note": "This is one patch of 1.5 nm² of one glass, whose sites differ from each other and from other patches'. It has strained small rings, and hollows about 5 Å deep.", "slab's_band_edges_from_the_vacuum_eV": {"r²SCAN+rVV10": {"highest_filled": -8.15, "lowest_empty": -1.93}, "HSE06-D3(BJ)": {"highest_filled": -9.09, "lowest_empty": -1.75}}}}, "inhibitor_on_the_clean_surfaces": {"Cu(111)": {"cell": "0.88 nm², 64 atoms before the gas, 4×4 k-points and 510 eV", "whole_molecule": {"shortest_distances_Å": {"its S to the face's Cu": 2.34}, "bader_charge_of_the_bound_molecule_e": 0.05, "binding_energy_eV": {"r²SCAN+rVV10": -1.14, "rev-vdW-DF2": -0.9, "optB88-vdW": -1.0, "spread": "0.24 eV (21%)"}, "vibrations": "calculated", "desorption": {"log10_prefactor_per_second_at_250_C": 17.3, "log10_rate_constant_per_second": {"r²SCAN+rVV10": [4.6, 7.0, 8.7], "rev-vdW-DF2": [7.4, 9.3, 10.6], "optB88-vdW": [6.3, 8.4, 9.9], "spread": [2.8, 2.3, 1.9]}}}, "fastest_reaction_by_r²SCAN+rVV10_at_250_C": {"equation": "BuSH → SBu* + H*, by S–H scission", "doubts": ["Some of these results are doubtful; see the notes after them."], "sort": "scission of its S–H bond", "lengths_at_its_top_Å": {"S–H, parting": 1.67}, "bader_charge_of_the_gas's_atoms_at_its_end_e": -0.68, "vibrations": "calculated", "log10_prefactor_per_second_at_250_C": 13.1, "notes_on_the_results": {"doubts": ["Its reaction energy is that of a lower form of the product, to which no way was calculated."]}}, "other_reactions": [{"equation": "BuSH → SH* + C₄H₉*", "doubts": ["Some of these results are doubtful; see the notes after them."], "notes_on_the_results": {"doubts": ["At 250 °C its product mostly falls back.", "Its reaction energy is that of a lower form of the product, to which no way was calculated."]}}]}, "SiO₂": {"cell": "1.45 nm², 101 atoms before the gas, 1×1 k-points and 540 eV", "whole_molecule": {"shortest_distances_Å": {"its S to the face's H": 2.17}, "bader_charge_of_the_bound_molecule_e": 0.09, "binding_energy_eV": {"r²SCAN+rVV10": -0.94, "rev-vdW-DF2": -0.9, "optB88-vdW": -1.14, "HSE06-D3(BJ)": -1.03, "ωB97M-V": -0.94, "spread": "0.24 eV (26%)"}, "vibrations": "calculated", "desorption": {"log10_prefactor_per_second_at_250_C": 17.4, "log10_rate_constant_per_second": {"r²SCAN+rVV10": [7.6, 9.5, 10.8], "rev-vdW-DF2": [8.1, 9.9, 11.1], "optB88-vdW": [5.2, 7.5, 9.1], "HSE06-D3(BJ)": [6.5, 8.6, 10.0], "ωB97M-V": [7.6, 9.5, 10.8], "spread": [2.4, 2.0]}}}, "fastest_reaction_by_r²SCAN+rVV10_at_250_C": {"equation": "OH* + BuSH → SBu* + H₂O", "sort": "condensation of its S–H with the face's O–H group", "lengths_at_its_top_Å": {"S–H, parting": 1.68, "Si–O, parting": 1.74, "H–O, forming": 1.16, "Si–S, forming": 2.47}, "desorption_barrier_of_the_by_product_eV": {"r²SCAN+rVV10": 0.2, "rev-vdW-DF2": 0.06, "optB88-vdW": 0.13, "HSE06-D3(BJ)": 0.06}, "vibrations": "calculated", "log10_prefactor_per_second_at_250_C": 11.9}, "other_reactions": [{"equation": "BuSH → SBu* + H*, by S–H scission, opening one of the face's Si–O bonds", "notes_on_the_results": {"doubts": ["At 250 °C its product mostly falls back.", "A path with a saddle 0.12 eV lower was passed over, for its poorer product or its other stages."]}}]}}, "inhibitor_layers": {"Cu(111)": {"form": "a layer of C₄H₉S from BuSH, held by S–Cu bonds (BuSH → C₄H₉S* + ½ H₂)", "molecules_in_the_cell": 9, "molecules_per_nm2": 6.1, "height_Å": 7.9, "bonds_to_the_face": {"S–Cu": {"for_each_molecule": 3.0, "mean_Å": 2.31}}, "share_of_the_face_hidden_from_above": 0.97, "widest_opening_from_above_Å": 0.4, "energy_of_adding_the_first_eV": {"r²SCAN+rVV10": -1.59, "optB88-vdW": -1.23}, "loss_by_heat": {"equation": "C₄H₉S* → C₄H₉* + S*", "doubts": ["Some of these results are doubtful; see the notes after them."], "reaction_energy_eV": {"r²SCAN+rVV10": 1.39, "rev-vdW-DF2": 1.29, "optB88-vdW": 1.25, "spread": "0.14 eV (10%)"}, "vibrations": "calculated and estimated", "log10_rate_of_crossing_its_top_per_molecule_per_second": {"r²SCAN+rVV10": [-5.1, -1.6, 0.7], "rev-vdW-DF2": [-3.7, -0.5, 1.7], "optB88-vdW": [-0.3, 1.9]}, "notes_on_the_results": {"doubts": ["By r²SCAN+rVV10 at 250 °C its product mostly falls back, so its rate of crossing is an upper limit on its decomposing by this path.", "In C₄H₉S* → C₄H₉* + S* nothing was followed to the gas. Its products lie where the path ended, which may be far above their lowest places. So the molecule may decompose nearly as fast as it crosses that top."]}}, "loss_by_H₂": {"equation": "C₄H₉S* + H₂ → BuSH + H*", "reaction_energy_with_the_by_product_in_the_gas_eV": {"r²SCAN+rVV10": 1.69, "rev-vdW-DF2": 1.47, "optB88-vdW": 1.7, "spread": "0.23 eV (14%)"}, "the_same_with_the_product_settled_to_a_lower_form_which_the_rates_do_not_use_eV": {"r²SCAN+rVV10": 1.4, "rev-vdW-DF2": 1.22, "optB88-vdW": 1.45, "spread": "0.23 eV (16%)"}, "vibrations": "calculated", "notes_on_the_results": {"doubts": ["This is of H₂'s binding. No bound state of the whole molecule was found."]}}}, "SiO₂": {"form": "a layer of C₄H₉S from BuSH, held by S–Si bonds, in place of some of the face's OH (BuSH + OH* → C₄H₉S* + H₂O)", "molecules_in_the_cell": 5, "height_Å": 3.5, "bonds_to_the_face": {"S–Si": {"for_each_molecule": 1.0, "mean_Å": 2.11}}, "share_of_the_face_hidden_from_above": 0.94, "widest_opening_from_above_Å": 1.6, "widest_opening_with_one_missing_Å": 2.4, "face's_protons_left_in_the_cell": {"O–H": 1}, "energy_of_adding_the_first_eV": {"r²SCAN+rVV10": 0.24, "rev-vdW-DF2": 0.19, "optB88-vdW": 0.06, "HSE06-D3(BJ)": 0.06, "ωB97M-V": 0.2, "spread": "0.18 eV (75%)"}, "notes_on_the_results": {"doubts": ["By r²SCAN+rVV10 this form wouldn't be taken up in 100 s at 100 Pa and then stay for a second, between 100 and 300 °C, so the layer may not form.", "At 200 °C, with the inhibitor at 100 Pa and what it gives off at 0.1 Pa, this layer's free energy is about 1.7 eV a cell above that of the clean face, by r²SCAN+rVV10 and a lone molecule's thermal terms. So it would fill only with more of the inhibitor, or less of that gas."]}}}, "precursor_on_a_full_layer": {"SiO₂": "It wasn't calculated, since this layer isn't shown to stay at any of these temperatures, by any of the methods."}, "precursor_on_a_layer_with_one_molecule_missing": {"SiO₂": "It wasn't calculated, since this layer isn't shown to stay at any of these temperatures, by any of the methods."}}